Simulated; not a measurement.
{"formula": "Mg2In2Se5", "space_group": "P-3m1", "property": "core-level shift in X-ray photoemission", "of": {"line": "In 3d", "reference": "indium, in space group 139"}, "method": {"name": "r²SCAN without spin–orbit coupling, with a core electron taken out of one atom in a supercell of 81 atoms, and the valence electrons relaxed (ΔSCF). Our own script subtracts the reference crystal's result", "program": "VASP 6.6.1, with our DFT code and pydefect 0.10.1 for a charged supercell's images", "known_error": "In our tests on 31 lines of mostly covalent crystals with a gap and no oxygen or halogen, it missed the measured shifts by 0.3 eV on average, usually too high, and by about 0.9 in diamond, AlN and ZnS, while in ionic oxides most shifts were about 1 eV too high."}, "notes": ["The hole leaves the supercell charged. The screening part includes a correction of +0.25 eV for its periodic images, with the electrons' permittivity of 6.2 to 6.6 that our DFT code gives in r²SCAN.", "Counted from the valence band's top, as the known error's measurements of such crystals are too, a shift tells as much of that top as of the atom's charge. Counted from the Fermi level, as most spectra are, the line would lie higher by up to that top's real distance from the conduction band. The top is r²SCAN's, whose error differs between kinds of state, so a small shift between two crystals with unlike tops may be the functional's.", "A positive shift is a higher binding energy than the reference's. The initial-state part is from the level's depth in the ground state, and the screening part is positive where the hole is screened less well than in the reference. Satellites, vibrations and surfaces are left out.", "The level's depth is from the crystal's own cell, and the screening part from two runs of the supercell with the same settings, with the hole and without. There the hole's atom is a species of its own, and the others may have softer PAW files.", "The reference was calculated at its measured structure."], "caution": "The crystal's structure or ground state is in some doubt; see the notes after the results.", "values": {"binding_energy_from_the_valence_band_top_eV": 444.47, "binding_energy_shift_eV": 0.57, "initial_state_part_eV": -0.32, "screening_part_eV": 0.89, "counted_from": "the valence band's top", "reference_counted_from": "the Fermi level"}, "structure": {"cell": {"a": 4.021, "c": 16.431}, "sites": [["Mg", "2d", "1/3", "2/3", 0.0957], ["In", "2d", "1/3", "2/3", 0.6714], ["Se", "1a", 0, 0, 0], ["Se", "2d", "1/3", "2/3", 0.404], ["Se", "2d", "1/3", "2/3", 0.8233]], "relaxed_in": "r²SCAN+rVV10", "starting_structure": "a calculated one, made by putting other elements into a structure from the Materials Project or the Crystallography Open Database and relaxing it with the learned potential PET-OMat"}, "ground_state": {"method": "r²SCAN+rVV10", "program": "our DFT code", "energy_above_hull_meV_per_atom": 11, "magnetic_order": "none"}, "notes_on_the_results": {"notes": ["The remaining notes are on the crystal's structure and ground state.", "At its size, the gap in r²SCAN+rVV10 is typically 20 to 40% too narrow, by our tests, and can be under half the real one."]}, "run_times": {"this_property": ["Our DFT code, r²SCAN DFPT permittivity and Born charges with their ground state (9 atoms, 225 k-points, further k-points of its own for the field's response): 42 s on 16 vCPUs (AMD EPYC).", "pydefect, image-charge correction: 2 s on 4 vCPUs (AMD EPYC).", "Its runs, timed or not, include those on its reference."]}}